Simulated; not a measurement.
{"formula": "Zr6TiAl5", "space_group": "Immm", "property": "plasma frequency and Fermi velocity", "method": {"name": "r²SCAN", "program": "The DFT code and BoltzTraP2 26.3.1", "known_error": "In our tests on 28 metals, its plasma frequencies missed the measured ones by 13% in the median and were mostly too high, most of all in the magnets Fe and FeSn, at 1.7 and 2.6 times the measured."}, "notes": ["BoltzTraP2 interpolated the bands from 7410 irreducible k-points. The sums over the Fermi surface are at 300 K, without spin–orbit coupling. The plasma frequency is Drude's, unscreened. All electrons are taken to have one mean free path λ, which isn't calculated. Correlations that make electrons heavier are left out.", "These are the figures of the magnetic order that is given, and can change much with that order.", "The remaining notes are on the crystal's structure and ground state.", "r²SCAN can give a metal moments that are too large, or that the real one lacks, and can choose the wrong order."], "structure": {"cell": {"a": 4.32, "b": 8.155, "c": 13.247}, "sites": [["Zr", "4g", 0, 0.2481, 0], ["Zr", "8l", 0, 0.2504, 0.3322], ["Ti", "2b", 0, 0.5, 0.5], ["Al", "2c", 0.5, 0.5, 0], ["Al", "4i", 0, 0, 0.1631], ["Al", "4j", 0.5, 0, 0.3327]], "relaxed_in": "r²SCAN", "starting_structure": "a calculated one from the Alexandria database"}, "values": {"plasma_frequency_eV": 2.16, "rms_fermi_velocity_1e5_m_per_s": 2.28, "resistivity_times_mean_free_path_1e-16_ohm_m2": 25.8, "lowest_plasma_frequency_eV": 1.77, "highest_plasma_frequency_eV": 2.43, "resistivity_times_mean_free_path_along_best_axis_1e-16_ohm_m2": 21.5, "resistivity_times_mean_free_path_along_worst_axis_1e-16_ohm_m2": 36.2}, "ground_state": {"method": "r²SCAN", "program": "dft", "energy_above_hull_meV_per_atom": 91, "magnetic_order": "antiferromagnetic"}, "notes_on_the_results": {"notes": ["The plasma frequency is 2.43 eV along c, 2.24 along a and 1.77 along b, with a root mean square of 2.16. On their own k-mesh, these sums have 0.67 states per eV and atom at the Fermi level.", "The resistivity times λ is 21.5 × 10⁻¹⁶ Ω m² along c, 23.9 along a and 36.2 along b, with a harmonic mean of 25.8."]}, "run_times": {"this_property": ["r²SCAN single point with band energies, 31 runs (24 atoms, 192 k-points, spin-polarised): from 75 s (bands at 52 k-points) to 5.3 min (bands at 494 k-points) on 16 vCPUs, summing to 81 min.", "BoltzTraP2, band interpolation and Boltzmann transport, 5 runs (24 atoms, 26 bands): from 7 s (336 irreducible k-points) to 47 s (2,575 irreducible k-points) on 4 vCPUs, summing to 88 s.", "BoltzTraP2, band interpolation and Boltzmann transport (24 atoms, 26 bands, 7,410 irreducible k-points): 2.9 min on 32 vCPUs (Intel Xeon).", "Together these used 23 vCPU-hours."]}}